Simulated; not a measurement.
{"formula": "Pr2ReO5", "space_group": "I4/m", "property": "relaxed structure and formation energy", "method": {"name": "r²SCAN", "program": "our DFT code", "known_error": "On compounds of trivalent lanthanides with 4f in the core in our tests, it missed measured volumes by 1.5% and five formation enthalpies by 0.1 eV per atom on average. Its competing phases and elements may have used any of our builds. Put on one zero, their energies agreed within 0.13 meV per atom in nine of ten, but about one magnetic run in fifty ended in another state."}, "notes": ["A learned potential took the relaxation's first steps, and DFT finished it. No distortion of lower symmetry was looked for, except any that an order of spins or orbitals brings, so the crystal may be unstable against one.", "The values with spin–orbit coupling rest on a further run, with no atom moved. All the others leave it out. In our tests on six compounds, our DFT code and VASP differed by 0.01 eV per atom on average in the coupling's effect on the formation energy.", "The hull is built from a list of measured and predicted phases of these elements, in the same method. Most of those were relaxed by a learned potential and then loosely by DFT, which in a few left the potential's cell as it was.", "A label such as O1 counts that element's sites, in the structure's order.", "The formation energy is relative to double hcp Pr, hcp Re and O₂ molecules.", "Pr is calculated as trivalent, with its 4f electrons held in the core, so their moment and levels are left out. Its PAW file is pslibrary's, regenerated with an added f projector that was set by agreement with VASP.", "Holding 4f in the core leaves false steps in formation energy from one lanthanide to the next. In our tests against measurement, and relative to La₂O₃, the sesquioxides in plain r²SCAN are bound too weakly by 0.4 eV for each Pr, 0.25 for Nd and 0.1 for Sm, and too strongly by up to 0.1 for Tb to Er and 0.2 for Tm. Gd's and Lu's, with 4f in the valence, are 0.15 and 0.2 too weak on that scale. The steps are smaller in alloys. The energy above the hull mostly cancels these steps. A frozen 4f shell overstates the lanthanides' contraction. In our r²SCAN tests against measured cells, insulators' volumes were typically 2% too large with Pr or Nd and 1 to 2% too small with Dy to Tm, against 0.5% too large with Y, La or Lu. Pr's filled 4f level can really lie above the anions' bands, and narrow the gap greatly. Pr₂O₃'s measured optical gap is 3.9 eV (quoted by Boust et al., arXiv:2110.00400), while in our test HSE06 gave 5.3 with Pr's 4f shell frozen.", "The gap in r²SCAN is typically 20 to 30% too narrow, by our tests.", "With spin–orbit coupling a gap in r²SCAN is usually too narrow, so it needn't be nearer the real one than the gap without.", "Its values with spin–orbit coupling are our DFT code's without it, plus the changes that VASP finds in r²SCAN, since our DFT code can't add it with our PAW files that hold 4f electrons in the core."], "structure": {"cell": {"a": 8.894, "c": 5.965}, "sites": [["Pr", "8h", 0.1055, 0.3189, 0], ["Re", "4e", 0, 0, 0.3126], ["O", "4d", 0, 0.5, 0.25], ["O", "16i", 0.0952, 0.8119, 0.243]], "relaxed_in": "r²SCAN", "before_relaxation": {"source": "a guess, made by putting other elements into another crystal's structure, and relaxing or resizing it with learned potentials", "space_group": "I4/m", "cell": {"a": 8.868, "c": 6.004}, "sites": [["Pr", "8h", 0.1065, 0.3199, 0], ["Re", "4e", 0, 0, 0.31], ["O", "4d", 0, 0.5, 0.25], ["O", "16i", 0.0959, 0.8102, 0.2441]]}}, "values": {"formation_energy_eV_per_atom": -2.973, "energy_above_hull_meV_per_atom": 0, "band_gap_eV": 1.28, "gap_is_direct": false, "least_direct_gap_eV": 1.3, "density_g_per_cm3": 7.71, "volume_Å3_per_atom": 14.74, "magnetic_order_without_4f_moments": "none", "formation_energy_with_spin_orbit_eV_per_atom": -2.955, "band_gap_with_spin_orbit_eV": 1.15, "least_direct_gap_with_spin_orbit_eV": 1.15, "dimensions_of_bonding": 3, "is_polar": false, "nearest_neighbours_Å": {"Re–O": 1.92, "Pr–O": 2.39}, "neighbours": {"Pr": "8 O at 2.39 to 2.58 Å [PrO₈ cube]", "Re": "4 O at 1.92 Å and 1 Re at 2.24 Å [ReO₄, all to one side, with angles of 87 and 155°]", "O1": "4 Pr at 2.39 Å", "O2": "1 Re at 1.92 Å and 3 Pr (1 at 2.51, 1 at 2.57 and 1 at 2.58 Å)"}, "shortest_distances_of_other_pairs_Å": {"Pr–Re": 3.52, "Pr–Pr": 3.73}, "lowest_mixture_of_other_formulas": [{"formula": "Pr4Re2O11", "space_group": "P4_2/n", "share_of_atoms": 0.85, "formation_energy_eV_per_atom": -2.928, "structure_is_by_analogy": true}, {"formula": "Pr2O3", "space_group": "Ia-3", "share_of_atoms": 0.125, "formation_energy_eV_per_atom": -3.548, "structure_is_from": "the Materials Project"}, {"formula": "Re", "share_of_atoms": 0.025}], "energy_above_that_mixture_meV_per_atom": -41}, "notes_on_the_results": {"notes": ["Through its 8 O, Pr shares edges with 9 Pr and 2 Re, and corners with 2 Re. Through its 4 O, Re shares edges with 4 Pr, and corners with 4 Pr.", "Another structure of this formula, one built by analogy with a form of Sm₂ReO₅, in space group P4/n, lies 3 meV per atom below the crystal, which counts as a tie, and its volume is about 3% smaller.", "The relaxed crystal is itself among the listed phases, one built by analogy with a form of La₂ReO₅.", "No moments survive from a start with parallel spins.", "The band gap is indirect, from a point near k = (0.5, 0.5, 0.42) to the zone-boundary point k = (0.5, 0.5, 0.5). At their nearest, the two edges' k-points lie 0.08 Å⁻¹ apart. The least direct gap lies at a point near k = (0.49, 0.48, 0.46). Here k is in the reciprocal axes of the conventional cell.", "In VASP's r²SCAN, the gap with spin–orbit coupling is 1.15 eV, against 1.29 eV without it. Its band edges weren't searched for again with spin–orbit coupling, so its gap with that may be too wide."]}, "run_times": {"relaxation_and_ground_state": ["The learned potential PET-OMat, first guess at the structure, which DFT may not use (16 atoms): 12 s on 4 vCPUs (AMD EPYC).", "Our DFT code, r²SCAN single point, 2 runs (16 atoms): 16 s (45 k-points, spin-polarised) and 19 s (180 k-points) on 4 vCPUs (Intel Xeon).", "Our DFT code, r²SCAN relaxation (16 atoms, 45 k-points, 7 steps): 18 s on 4 vCPUs (Intel Xeon).", "Our DFT code, r²SCAN single point with band energies, 3 runs (16 atoms, 45 k-points): from 12 s (bands at 25 k-points) to 20 s (bands at 43 k-points) on 4 vCPUs (Intel Xeon), summing to 48 s."]}}